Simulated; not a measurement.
{"material": "amorphous Al₅₀Si₅₀ oxide", "family": "amorphous high-κ oxides", "design": {"base": "Al", "second": "Si", "second_percent": 50, "third": null, "third_percent": 0, "fourth": null, "fourth_percent": 0, "nitrogen": 0}, "nominal_atomic_percent": {"Al": 18.18, "O": 63.64, "Si": 18.18}, "method": "One cell of this glass, which learned potentials quenched from the melt and DFT then relaxed. One cell's values scatter about the glass's. Springs kept the hot anions from pairing. So fast a quench leaves more disorder than a real glass has, and the composition may really crystallise or unmix. VASP then calculated the cells in r²SCAN+rVV10 at one k-point, without spin. A cell counts as relaxed if no force is over 0.15 eV/Å. A learned potential proposes how the ions follow a strain or a field, and directions in which it slides are pinned. That can leave one cell's modulus a fifth too high. The moduli are Voigt's averages, an upper bound. Neighbours are counted within 1.32 times the cation's usual distance to its three nearest anions, and their means are over the cations. The mean bond length averages each kind of bond's median. The formation energy is from the elements' crystals and molecules, whose runs had their own cutoff and k-meshes, with no correction. The electrons' responses are plain r²SCAN's. The spectrum is of independent electrons on a finer mesh, with the empty bands raised by HSE06's shift. Tauc's line is fitted where α is 30,000 to 200,000 per cm, and no gap is given where it ends well below the cells' lowest transitions. The index is at 633 nm, from ε∞ in a finite field, with that spectrum's dispersion.", "check_against_measurements": {"summary": "Against measurements on dense films and bulk glasses of oxides and oxynitrides, this method's mean error, and its root-mean-square error in a change, were: density 1% low and 5% (45 cases); Young's modulus 18% low and 21% (29 cases); index 1% high and 3% (34 cases); dielectric constant κ 3% low and 37% (76 cases); Tauc gap 13% low and 23% (31 cases, and 1 with no value). Over amorphous materials of all sorts, they were 1% high and 2% for 50 bond lengths, and 1% high and 13% for 53 coordination numbers. No formation energy or thermal conductivity was compared.", "properties": {"density": {"bar": "met", "least_change_taken_as_resolved": "12%"}, "Young's modulus": {"bar": "missed, with an error in a change of 21% (23% among films), against a bar of 11% and 64% for predicting no change", "least_change_taken_as_resolved": "26%"}, "refractive index": {"bar": "missed, with an error in a change of 4.1% among films, against a bar of 3.5% and 19% for predicting no change", "least_change_taken_as_resolved": "7%"}, "dielectric constant κ": {"bar": "missed, with an error in a change of 37% (45% among films), against a bar of 15% and 90% for predicting no change", "least_change_taken_as_resolved": "57%"}, "Tauc gap": {"bar": "missed, with an error in a change of 23%, against a bar of 9% and 39% for predicting no change", "least_change_taken_as_resolved": "26%"}, "mean bond length": {"bar": "missed, with an error in a change of 2.7% among films, against a bar of 2% and 22% for predicting no change", "least_change_taken_as_resolved": "4%"}, "mean coordination number": {"bar": "missed, with an error in a change of 13% (15% among films), against a bar of 10% and 69% for predicting no change", "least_change_taken_as_resolved": "17%"}}}, "atoms_in_the_cell": {"Al": 18, "O": 63, "Si": 18}, "density_g_per_cm3": 2.578, "youngs_modulus_gpa": 83.946, "mean_coordination": 4.194, "mean_bond_length_angstrom": 1.718, "formation_energy_ev_per_atom": -3.027, "static_dielectric_constant": 5.747, "refractive_index": 1.55, "tauc_gap_ev": 6.367, "bulk_modulus_gpa": 50.844, "shear_modulus_gpa": 34.268, "electronic_dielectric_constant": 2.374, "hse06_gap_between_levels_at_gamma_ev": 5.617, "failures": [], "structure_from_the_learned_potential": {"cubic_cell_side_angstrom": 10.915, "positions_angstrom": {"Al": [[6.503, 1.967, 5.963], [6.598, 2.864, 1.719], [9.154, 0.993, 0.302], [7.599, 7.179, 7.784], [5.61, 4.778, 8.861], [4.195, 1.188, 0.295], [3.485, 9.339, 9.419], [4.061, 3.084, 6.858], [7.905, 10.095, 8.579], [7.926, 8.506, 3.087], [10.773, 9.711, 2.068], [7.119, 1.986, 9.903], [4.337, 1.569, 3.597], [3.913, 4.066, 1.48], [7.212, 7.23, 10.323], [3.16, 9.996, 1.717], [10.163, 6.042, 6.367], [2.254, 1.12, 8.56]], "O": [[0.217, 7.35, 0.226], [5.747, 7.672, 0.272], [7.342, 0.751, 5.027], [3.669, 3.803, 8.596], [1.607, 4.964, 3.388], [3.534, 3.295, 3.086], [1.495, 9.294, 1.293], [3.605, 10.873, 8.393], [8.531, 6.71, 0.392], [2.907, 0.295, 4.545], [1.832, 8.84, 9.589], [6.572, 3.434, 9.276], [4.654, 5.533, 10.163], [4.383, 8.285, 8.409], [3.247, 4.428, 5.526], [10.66, 9.021, 5.528], [9.059, 7.422, 6.781], [3.816, 10.203, 0.055], [9.41, 2.79, 8.768], [7.848, 2.853, 6.596], [2.891, 1.875, 10.086], [5.285, 1.784, 7.419], [3.912, 6.84, 6.234], [7.748, 2.101, 0.666], [3.035, 7.373, 0.432], [2.093, 9.142, 5.277], [4.54, 9.297, 5.883], [5.516, 1.023, 9.941], [9.719, 10.567, 1.101], [4.895, 2.414, 5.183], [7.299, 10.094, 2.668], [10.378, 5.773, 2.128], [7.831, 8.412, 9.135], [0.869, 7.341, 3.826], [1.525, 2.694, 4.696], [0.837, 6.818, 6.445], [1.067, 3.56, 9.276], [0.564, 1.072, 8.732], [6.908, 7.102, 2.842], [8.842, 10.026, 7.136], [4.663, 5.746, 1.822], [6.264, 10.367, 8.001], [9.598, 8.259, 2.254], [8.212, 0.536, 9.688], [3.633, 0.806, 1.994], [2.411, 2.137, 7.049], [5.361, 5.562, 4.358], [10.619, 2.93, 6.532], [0.68, 0.556, 5.922], [6.167, 1.657, 2.904], [6.773, 4.42, 2.429], [4.999, 2.817, 0.883], [10.18, 5.441, 4.73], [9.278, 4.974, 7.36], [10.473, 2.091, 0.066], [3.626, 9.047, 3.109], [5.27, 4.61, 6.943], [6.33, 7.556, 6.7], [5.138, 10.824, 4.044], [8.212, 8.792, 4.747], [2.648, 4.221, 0.341], [0.572, 10.509, 3.417], [6.896, 6.089, 8.961]], "Si": [[2.453, 3.881, 4.176], [6.699, 0.26, 3.656], [9.117, 8.935, 6.028], [10.832, 2.385, 9.469], [5.191, 0.513, 8.409], [1.359, 10.584, 4.776], [4.567, 5.473, 5.743], [1.607, 8.141, 0.088], [0.236, 5.849, 3.539], [3.902, 9.813, 4.504], [9.193, 3.376, 7.262], [4.512, 6.661, 0.344], [9.859, 6.98, 1.19], [1.002, 2.12, 6.123], [6.061, 5.77, 2.902], [2.603, 3.538, 9.813], [0.954, 7.948, 5.334], [4.826, 8.056, 6.884]]}}, "structure_relaxed_by_dft": {"cubic_cell_side_angstrom": 10.88, "positions_angstrom": {"Al": [[6.472, 1.958, 5.945], [6.577, 2.855, 1.717], [9.127, 0.987, 0.309], [7.604, 7.119, 7.738], [5.578, 4.747, 8.832], [4.184, 1.175, 0.304], [3.48, 9.294, 9.396], [4.048, 3.068, 6.834], [7.9, 10.057, 8.554], [7.905, 8.501, 3.053], [10.743, 9.667, 2.059], [7.096, 1.977, 9.88], [4.299, 1.552, 3.592], [3.905, 4.057, 1.478], [7.18, 7.203, 10.272], [3.15, 9.948, 1.715], [10.136, 6.028, 6.349], [2.241, 1.099, 8.537]], "O": [[0.205, 7.31, 0.21], [5.726, 7.666, 0.262], [7.312, 0.745, 5.01], [3.675, 3.796, 8.571], [1.618, 4.958, 3.364], [3.528, 3.275, 3.076], [1.487, 9.258, 1.286], [3.594, 10.823, 8.367], [8.484, 6.666, 0.384], [2.886, 0.31, 4.534], [1.82, 8.812, 9.543], [6.565, 3.419, 9.237], [4.652, 5.496, 10.154], [4.389, 8.24, 8.401], [3.229, 4.417, 5.513], [10.663, 9.018, 5.509], [9.046, 7.418, 6.724], [3.811, 10.155, 0.058], [9.373, 2.803, 8.76], [7.814, 2.853, 6.569], [2.887, 1.863, 10.05], [5.271, 1.767, 7.397], [3.891, 6.831, 6.213], [7.729, 2.088, 0.674], [3.02, 7.342, 0.422], [2.11, 9.123, 5.254], [4.528, 9.287, 5.891], [5.503, 1.009, 9.919], [9.69, 10.508, 1.079], [4.86, 2.4, 5.175], [7.255, 10.074, 2.618], [10.336, 5.727, 2.112], [7.833, 8.366, 9.085], [0.864, 7.321, 3.8], [1.503, 2.694, 4.684], [0.855, 6.789, 6.424], [1.067, 3.553, 9.233], [0.549, 1.063, 8.709], [6.887, 7.097, 2.841], [8.837, 10.022, 7.114], [4.642, 5.74, 1.83], [6.257, 10.318, 7.983], [9.57, 8.218, 2.243], [8.193, 0.537, 9.656], [3.611, 0.794, 1.989], [2.399, 2.132, 7.039], [5.341, 5.545, 4.347], [10.582, 2.967, 6.531], [0.658, 0.568, 5.919], [6.126, 1.661, 2.901], [6.756, 4.416, 2.412], [4.983, 2.806, 0.874], [10.156, 5.411, 4.72], [9.205, 4.998, 7.352], [10.45, 2.087, 0.086], [3.609, 8.995, 3.106], [5.259, 4.594, 6.922], [6.325, 7.519, 6.663], [5.109, 10.776, 4.03], [8.216, 8.818, 4.704], [2.628, 4.209, 0.353], [0.557, 10.488, 3.4], [6.857, 6.065, 8.918]], "Si": [[2.446, 3.866, 4.158], [6.663, 0.259, 3.638], [9.108, 8.939, 5.997], [10.795, 2.384, 9.45], [5.179, 0.498, 8.385], [1.332, 10.56, 4.768], [4.55, 5.459, 5.731], [1.591, 8.107, 0.077], [0.237, 5.822, 3.518], [3.867, 9.77, 4.507], [9.141, 3.391, 7.259], [4.5, 6.644, 0.348], [9.816, 6.936, 1.177], [0.986, 2.132, 6.118], [6.043, 5.763, 2.898], [2.601, 3.531, 9.785], [0.973, 7.921, 5.311], [4.825, 8.031, 6.869]]}}, "run_times": ["melt and quench on the learned potential PET-MAD-S 1.6, 6 runs (99 atoms): 3,460 to 7,322 s each on 4 vCPUs (AMD EPYC, Intel Xeon).", "r²SCAN+rVV10 relaxation in VASP, 6 runs (99 atoms): 212 to 810 s each on 16 vCPUs (AMD EPYC, Intel Xeon).", "r²SCAN response to a field in VASP, 4 runs (99 atoms): 563 to 975 s each on 16 vCPUs (AMD EPYC, Intel Xeon).", "r²SCAN+rVV10 force constants in VASP, 4 runs (99 atoms): 363 to 552 s each on 16 vCPUs (AMD EPYC, Intel Xeon).", "r²SCAN+rVV10 elastic constants in VASP, 6 runs (99 atoms): 612 to 950 s each on 16 vCPUs (AMD EPYC, Intel Xeon).", "HSE06 levels in VASP, 4 runs (99 atoms): 80 to 132 s each on 16 vCPUs (AMD EPYC, Intel Xeon).", "r²SCAN optical spectrum in VASP, 4 runs (99 atoms): 340 to 632 s each on 16 vCPUs (AMD EPYC, Intel Xeon)."]}